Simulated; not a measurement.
{"formula": "BaHo2CuO5", "space_group": "Pnma", "property": "the electronic and static permittivities, Born charges and optical vibrations at Γ", "method": {"name": "the dielectric response, starting from the crystal as relaxed in PBE+D3", "program": "Our DFT code and perhaps", "run_in": "PBE+D3", "as_run": ["Our DFT code calculated the response to a field by perturbation theory in PBE+D3, for the relaxed crystal, in its magnetic order and averaged over that order's domains."], "by_quantity": ["birefringence: PBE+D3, of the electrons alone, at long wavelengths; in size", "refractive index: PBE+D3, of the electrons alone, at long wavelengths"], "in_general": "Perturbation theory gives the electronic permittivity and, except in most magnets, the Born charges. Where it can't take the ground state's functional, another stands in. Harmonic vibrations give the ions' part. Against measurements, r²SCAN's electronic permittivity was typically 5% off (HSE06's 2%), at worst 31% high or 66% low, and the top frequency 3%. Across 120 crystals, r²SCAN's static permittivity was typically 4% off below 20, and 21% above. Our DFT code gives the electrons' response and force constants. A repeat uses VASP. Our own scripts take slopes where runs give only forces or Berry phases, impose symmetry and sum rules, find the modes, and apply Gonze and Lee's formulas.", "caveats": ["In our tests r²SCAN's ε∞ was 7% above measurement in GaAs, but 29% in Cu₂O, whose band edge has d states.", "Our PAW files hold the 4f electrons of Ho in the core, as those of a trivalent ion, so its 4f moments and levels are left out unless a method treats that shell by name."]}, "caution": "Some of these results are doubtful; see the notes after them.", "values": {"electronic_permittivity": 6.52, "static_permittivity": null, "refractive_index": 2.553, "birefringence": 0.53, "lowest_optical_vibration_at_Γ_in_cm⁻¹": null, "highest_vibration_at_Γ_without_the_longitudinal_shift_in_cm⁻¹": null, "highest_vibration_at_Γ_with_the_longitudinal_shift_in_cm⁻¹": null}, "structure": {"cell": {"a": 12.108, "b": 5.639, "c": 7.119}, "sites": [["Ba", "4c", 0.095, 0.25, 0.0697], ["Ho", "4c", 0.2123, 0.25, 0.6148], ["Ho", "4c", 0.4258, 0.25, 0.8973], ["Cu", "4c", 0.3392, 0.25, 0.2834], ["O", "4c", 0.4004, 0.25, 0.5825], ["O", "8d", 0.067, 0.5054, 0.6636], ["O", "8d", 0.2272, 0.0031, 0.3565]], "relaxed_in": "PBE+D3", "starting_structure": "a measured one from the Crystallography Open Database"}, "notes_on_the_results": {"notes": ["Our DFT code calculated the response to a field by perturbation theory in PBE+D3, for the relaxed crystal, in its magnetic order and averaged over that order's domains.", "Electronic permittivity ε∞, with the ions held: 7.20 along a, 7.49 along b and 4.87 along c, with a mean of 6.52. Well below the gap and above the vibrations, the mean gives a refractive index of 2.553, and the birefringence is 0.530. In PBE+D3, whose gaps are usually too narrow, the least direct gap is only 0.86 eV, so the index and the figures that follow from it may be too large. In our tests r²SCAN's ε∞ was 7% above measurement in GaAs, but 29% in Cu₂O, whose band edge has d states.", "Born charges in e, as means over directions, with their range over an element's sites: Ba +2.84, Ho +3.68 to +4.16, Cu +1.50, O −2.64 to −2.37.", "The run for the vibrations at Γ was stopped at our time limit, so neither they nor the static permittivity are given."], "on_the_method": {"caveats": ["In PBE+D3, whose gaps are usually too narrow, the least direct gap is only 0.86 eV, so the index and the figures that follow from it may be too large."]}}, "run_times": {"this_calculation": ["Our DFT code, PBE+D3 DFPT Γ-point phonons, permittivity and Born charges with their ground state, unfinished (72 atoms, 32 k-points, spin-polarised): 15 h on 32 vCPUs (Intel Xeon).", "Our DFT code, PBE+D3 DFPT permittivity and Born charges with their ground state (72 atoms, 32 k-points, 144-point k-mesh for the field's response in a reduced basis, spin-polarised): 40 min on 32 vCPUs (AMD EPYC).", "Together these used 501 vCPU-hours."]}}